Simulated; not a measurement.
{"formula": "TlSbS2", "space_group": "P-1", "property": "an insulator's onset of absorption, refractive index and limiting solar efficiency", "method": {"name": "an absorption spectrum, starting from the crystal as relaxed in r²SCAN+rVV10", "program": "dft", "settings": {"gap": "own", "wavelength": 589, "thickness": 500}, "run_in": "r²SCAN+rVV10", "by_quantity": ["optical gap: r²SCAN+rVV10 with independent particles and r²SCAN+rVV10's gap, where absorption reaches 1 per μm", "birefringence: r²SCAN+rVV10 with independent particles and r²SCAN+rVV10's gap, at long wavelengths; in size", "electronic permittivity: r²SCAN+rVV10 with independent particles and r²SCAN+rVV10's gap; a mean over directions", "refractive index: r²SCAN+rVV10 with independent particles and r²SCAN+rVV10's gap, at long wavelengths; a mean over directions"], "in_general": "Direct transitions are summed as independent particles, usually on r²SCAN's bands, and all are moved by one shift, to the chosen method's least direct gap. Excitons, local fields, phonons and spin–orbit coupling are left out. Abbe numbers are typically a quarter too high, and absorption near the edge is often only half the measured. The DFT code gives the shifted dielectric function and the gap's transitions, from few k-points, since it interpolates by k·p theory. Our own scripts work out the absorption, indices, Kane energy and a film's limiting efficiency under NREL's ASTM G173 spectrum."}, "values": {"photon_energy_at_which_absorption_reaches_1_per_μm_in_eV": 1.75, "height_of_the_onset_of_absorption_above_the_band_gap_in_eV": 0.25, "Kane_energy_of_the_transition_across_the_least_direct_gap_in_eV": 0.14, "spread_of_the_onset_of_absorption_between_polarisations_in_eV": 0.19, "absorption_coefficient_at_589_nm_in_per_μm": 8.47, "limiting_solar_efficiency_of_a_film_500_nm_thick_in_%": 24.7, "refractive_index_at_589_nm": 4.09, "refractive_index_at_589_nm_if_that_lies_below_the_direct_gap": null, "long-wave_refractive_index_by_independent_particles": 3.18, "electronic_permittivity_by_independent_particles": 10.11, "birefringence_at_589_nm": 1.216, "birefringence_at_589_nm_if_that_lies_below_the_direct_gap": null, "long-wave_birefringence_by_independent_particles": 0.536, "Abbe_number": null}, "structure": {"cell": {"a": 6.148, "b": 6.319, "c": 11.78, "alpha": 101.37, "beta": 97.6, "gamma": 104.03}, "sites": [["Tl", "2i", 0.0606, 0.3087, 0.1613], ["Tl", "2i", 0.3987, 0.7169, 0.5841], ["Sb", "2i", 0.095, 0.2168, 0.6556], ["Sb", "2i", 0.468, 0.7854, 0.0939], ["S", "2i", 0.0877, 0.1824, 0.4058], ["S", "2i", 0.1271, 0.2134, 0.8803], ["S", "2i", 0.4863, 0.8125, 0.8613], ["S", "2i", 0.499, 0.7795, 0.3251]], "relaxed_in": "r²SCAN+rVV10", "starting_structure": "a measured one from the Crystallography Open Database"}, "notes_on_the_results": {"notes": ["Optical spectrum by independent particles, in the DFT code with r²SCAN+rVV10, without excitons, local fields, phonons or spin–orbit coupling. The least direct gap is the same as in r²SCAN+rVV10, 1.52 eV. That is also its band gap, to within 0.02 eV.", "The transition across r²SCAN+rVV10's least direct gap, at a point near k = (−0.44, 0.13, 0.18), is weak: its Kane energy 2|p|²/m is 0.14 eV, as a mean over polarisations. The first one at that point whose mean Kane energy is 1 eV or more lies 0.63 eV higher.", "Averaged over polarisations, absorption reaches 1 per μm (10⁴ cm⁻¹) at 1.75 eV, which is 0.25 eV above the band gap of 1.50 eV, and 10 per μm at 2.14 eV. At 589 nm (2.10 eV) it is 8.5 per μm.", "Some polarisation reaches 1 per μm at 1.67 eV, and at 1.86 eV all of them do, a spread of 0.19 eV. The first polarisation lies at 33° from a and the last at 43° from c, 88° apart.", "Up to 9 eV, the mean ε₂ has a peak of 14 at 3.3 eV.", "With the ions held, the mean permittivity is 10.11 in the static limit, for a long-wave index of 3.18 and a birefringence of 0.536. At 589 nm the mean refractive index is 4.09 (3.58 at 14° from b, 3.81 nearly perpendicular to the bc plane and 4.79 at 10° from c), with a birefringence of 1.216. That photon's energy lies above the direct gap, so the index there is the real part of a complex one, and can change fast with the wavelength. The mean index doesn't rise from 656 nm to 486, where it is 3.94 and 3.88, so it has no Abbe number.", "Sunlight (AM1.5G) offers 29.0 mA/cm² above the band gap of 1.50 eV, of which a film 500 nm thick on a mirror, with no reflection at its front, absorbs 22.5. With only the radiative loss of a perfect absorber with that gap, the film's efficiency would be 24.7%.", "Local fields, which are strong in a molecule or a molecular ion, would lower the index most along its bonds, and can halve the birefringence. With Tl, spin–orbit coupling could lower the edge by anything from almost nothing to about 1.2 eV, depending on which states form it, and any change that the coupling has been found to make in this crystal's gap is a guide to how much. If p, d or f levels of Tl and Sb form a band edge, spin–orbit coupling mixes them, which can brighten a weak or forbidden transition, though not one that parity forbids, and can shrink the spread between polarisations."]}, "run_times": {"this_calculation": ["r²SCAN+rVV10 single point with independent-particle optics, 2 runs (16 atoms, 40 k-points): 13 s (1 k-point for the optics, 29 empty bands) and 5.7 min (77 empty bands) on 16 vCPUs."]}}